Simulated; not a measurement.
{"formula": "BaCu6Ge2S8", "space_group": "Pbcm", "property": "point defect", "of": {"defect": "N on S's site", "site": ["S", "4d", 0.4219, 0.7716, 0.25]}, "method": {"name": "HSE06 supercell at one k-point, with the atoms held where r²SCAN left them after a search in PBEsol, and corrected for its size", "program": "VASP 6.6.1, with our DFT code for the band gap and the permittivities, and pydefect 0.10.1 for the correction", "known_error": "Only two deep acceptors' levels were checked, which were 0.06 and 0.13 eV deeper than measured; it binds localised holes less deeply than our study in r²SCAN, by up to 2 eV in the widest gaps."}, "notes": ["Charges from +1 to −1 were calculated, in a supercell of 136 atoms whose images lie 12.2 Å apart. There, at one mean-value k-point, away from Γ, VASP relaxed eleven defect structures with PBEsol, and then, with r²SCAN, the best at each charge that the defect held. A relaxation stops, often at its first step in the second functional, once it is predicted to gain under 4 meV more in the first or 8 meV in the second, and that gain is counted. One that runs out of steps may have up to 50 meV left. The size correction (after Kumagai and Oba) uses a static permittivity of 11.2 to 12.6 by axis. Of three sites it is on the one that is lowest at a charge of −1, by 0.04 and 0.20 eV in PBEsol. Its other charges were started only there, and on another site its levels may differ. Of the five sites that S has, only three were calculated.", "Only the nearest neighbours are listed, so longer bonds may be left out.", "The remaining notes are on the crystal's structure and ground state.", "r²SCAN puts Cu's and Ag's filled d levels too high, so such a compound's gap is typically 0.6 to 1.1 eV too narrow, and can close."], "values": {"host_band_gap_eV": 2.09, "stable_charges": [0, -1], "further_charges_may_be_stable": true, "transition_levels": [{"charges": "0/-1", "above_valence_band_eV": 0.3, "below_conduction_band_eV": 1.79}]}, "structure": {"cell": {"a": 6.109, "b": 11.979, "c": 17.485}, "sites": [["Ba", "4d", 0.0693, 0.2281, 0.25], ["Cu", "8e", 0.0517, 0.0042, 0.6285], ["Cu", "8e", 0.4424, 0.5926, 0.5469], ["Cu", "8e", 0.4924, 0.2059, 0.1247], ["Ge", "4c", 0.0082, 0.25, 0], ["Ge", "4d", 0.4566, 0.9573, 0.25], ["S", "4d", 0.1903, 0.4962, 0.25], ["S", "4d", 0.4219, 0.7716, 0.25], ["S", "8e", 0.2251, 0.63, 0.0556], ["S", "8e", 0.2285, 0.1656, 0.584], ["S", "8e", 0.3128, 0.0269, 0.1404]], "relaxed_in": "r²SCAN", "starting_structure": "a calculated one from the Materials Project"}, "ground_state": {"method": "r²SCAN", "program": "our DFT code", "energy_above_hull_meV_per_atom": 24, "magnetic_order": "none"}, "notes_on_the_results": {"notes": ["VASP then ran HSE06 on two of the defect's structures and on the perfect cell, with the atoms held. Those are the states that were stable in r²SCAN or might become so, and the hybrid hasn't tested any other charge. The valence-band top is the perfect cell's highest level, moved by r²SCAN's step from its k-point to the true top, and the gap of 2.1 eV is HSE06's by our DFT code.", "As the Fermi level rises through the gap, the defect's charge goes from 0 to −1. (0/−1) lies 0.30 eV above the valence-band top and 1.79 eV below the conduction-band bottom. No positive state was found to be stable in the gap (but no starting structure put a second hole into the first one's distortion).", "Counting from the valence-band top, the study from r²SCAN's energies, in the same gap, has (0/−1) at 0.29 eV. That study's energy at a charge of 0 isn't plain r²SCAN's, whose self-interaction tends to spread a carrier. The trapped hole's energy is taken from its orbital, as calculated in the same structure without that carrier.", "At a charge of −1, it has 1 Ge at 1.83 Å, 2 Cu at 1.91 Å and 2 Ba at 2.93 to 2.96 Å, where S had 1 Ge at 2.23 Å, 2 Cu at 2.39 Å and 2 Ba at 3.05 to 3.15 Å, and 2 Cu atoms have moved 0.9 Å towards the defect's site. At a charge of 0, with one unpaired electron and 73% of the atoms' spin on one N and two Cu, it has 1 Ge at 1.86 Å, 2 Cu at 1.92 Å and 2 Ba at 2.93 to 3.09 Å, where S had 1 Ge at 2.23 Å, 2 Cu at 2.39 Å and 2 Ba at 3.05 to 3.15 Å."]}, "run_times": {"this_property": ["Our DFT code, r²SCAN single point (68 atoms, 8 k-points): 21 s on 16 vCPUs (AMD EPYC).", "Our DFT code, HSE06 single point with band energies (68 atoms, 4 k-points, bands at 3 k-points): 11 min on 32 vCPUs (AMD EPYC).", "Our DFT code, r²SCAN single point with band energies (68 atoms, 20 k-points, bands at 4 k-points): 33 s on 16 vCPUs (AMD EPYC).", "Our DFT code, r²SCAN DFPT Γ-point phonons, permittivity and Born charges with their ground state (68 atoms, 24 k-points, further k-points of its own for the field's response): 22 min on 16 vCPUs (AMD EPYC).", "pydefect, finite-size charge corrections, 14 runs: 2 to 5 s each on 4 vCPUs, summing to 34 s.", "Its runs, timed or not, include those on the perfect crystal, and the semilocal search for the defect's structures."]}}